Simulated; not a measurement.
{"series": "The ions of WF2X, in the gas", "what_changes": "the ligand X", "about": "These values are gathered from the members' own records, and the series may have further members that aren't given here. A pair of members is compared in the methods that have both. The methods disagree on it if two put it in opposite orders, each by more than any stated margin, and it's otherwise too close to tell if one is within that margin. Signs are counted likewise. A percentage is null where the mean size is within the margin. Agreement between methods doesn't show that they're right.", "quantities": [{"quantity": "the vertical ionisation energy, in eV", "methods_and_checks": ["Single points in PySCF, in a triple-zeta basis with diffuse functions (quadruple zeta for CCSD(T)), on ωB97X-D3(BJ) structures, with a shared spin–orbit shift and, unless the value is vertical, zero-point energy. A member may never have been made. The check that follows covers only the members that are marked as within it. On 24 measured vertical ionisation energies of transition metals' compounds (d⁰ and d¹⁰ halides and oxides, metallocenes and two carbonyls), ωB97M-V is off by a mean of 0.22 eV (2.3%), which passes the limit of 5% that was set beforehand, as do its trends."], "members": [{"member": "WHF2 (X = H)", "note": "The doublet of WHF2 lies too close to its quartet to be sure of its spin.", "ωB97M-V": 8.7, "PBE0-D3(BJ)": 8.75, "r²SCAN-D4": 8.61, "B2GP-PLYP-D3(BJ)": 8.64, "CCSD(T)": 8.66}, {"member": "WF3 (X = F)", "note": "The doublet of WF3 lies too close to its quartet to be sure of its spin.", "ωB97M-V": 9.07, "PBE0-D3(BJ)": 9.12, "r²SCAN-D4": 8.92, "B2GP-PLYP-D3(BJ)": 9.0, "CCSD(T)": 9.04}, {"member": "WF2Cl (X = Cl)", "ωB97M-V": 8.82, "PBE0-D3(BJ)": 8.84, "r²SCAN-D4": 8.65, "B2GP-PLYP-D3(BJ)": 8.73, "CCSD(T)": 8.78}, {"member": "WF2(NH2) (X = NH2, amido)", "note": "The methods disagree on the spin of WF2(NH2): the quartet is lower in PBE0-D3(BJ) and r²SCAN-D4, by up to 0.15 eV. The relaxed WF2(NH2) is taken as the doublet in every method.", "ωB97M-V": 7.92, "PBE0-D3(BJ)": 7.73, "r²SCAN-D4": 7.69, "B2GP-PLYP-D3(BJ)": 7.82, "CCSD(T)": 7.87}, {"member": "WF2(OH) (X = OH, hydroxo)", "note": "The doublet of WF2(OH) lies too close to its quartet to be sure of its spin.", "ωB97M-V": 8.52, "PBE0-D3(BJ)": 8.56, "r²SCAN-D4": 8.37, "B2GP-PLYP-D3(BJ)": 8.44, "CCSD(T)": 8.49}], "agreement": {"margin": 0.05, "all methods": {"on_each_member's_sign": {"agree": 5, "disagree": 0}, "on_each_pair's_order": {"agree": 9, "disagree": 0, "too_close_to_tell": 1}}, "PBE0-D3(BJ) against ωB97M-V": {"on_each_member's_sign": {"agree": 5, "disagree": 0}, "on_each_pair's_order": {"agree": 10, "disagree": 0}, "mean_difference": -0.006, "mean_absolute_difference_as_percent_of_the_mean_size": 0.8, "mean_absolute_difference_in_changes_between_members_as_percent_of_their_mean_size": 19.6}, "r²SCAN-D4 against ωB97M-V": {"on_each_member's_sign": {"agree": 5, "disagree": 0}, "on_each_pair's_order": {"agree": 9, "disagree": 0, "too_close_to_tell": 1}, "mean_difference": -0.158, "mean_absolute_difference_as_percent_of_the_mean_size": 1.8, "mean_absolute_difference_in_changes_between_members_as_percent_of_their_mean_size": 11.5}, "B2GP-PLYP-D3(BJ) against ωB97M-V": {"on_each_member's_sign": {"agree": 5, "disagree": 0}, "on_each_pair's_order": {"agree": 10, "disagree": 0}, "mean_difference": -0.08, "mean_absolute_difference_as_percent_of_the_mean_size": 0.9, "mean_absolute_difference_in_changes_between_members_as_percent_of_their_mean_size": 3.8}, "CCSD(T) against ωB97M-V": {"on_each_member's_sign": {"agree": 5, "disagree": 0}, "on_each_pair's_order": {"agree": 10, "disagree": 0}, "mean_difference": -0.038, "mean_absolute_difference_as_percent_of_the_mean_size": 0.4, "mean_absolute_difference_in_changes_between_members_as_percent_of_their_mean_size": 1.9}}}, {"quantity": "the adiabatic ionisation energy, in eV", "methods_and_checks": ["Single points in PySCF, in a triple-zeta basis with diffuse functions (quadruple zeta for CCSD(T)), on ωB97X-D3(BJ) structures, with a shared spin–orbit shift and, unless the value is vertical, zero-point energy. A member may never have been made. Each ion has the lowest form that any start reached. Other isomers weren't searched for, and may lie lower. The check that follows covers only the members that are marked as within it. On 23 measured adiabatic ionisation energies of transition metals' compounds (small oxides, carbonyls, Cp compounds and three monofluorides), ωB97M-V is off by a mean of 0.22 eV (2.9%), which passes the limit of 5% that was set beforehand, as do its trends."], "members": [{"member": "WHF2 (X = H)", "note": "The doublet of WHF2 lies too close to its quartet to be sure of its spin.", "ωB97M-V": 8.21, "PBE0-D3(BJ)": 8.23, "r²SCAN-D4": 8.12, "B2GP-PLYP-D3(BJ)": 8.14, "CCSD(T)": 8.19}, {"member": "WF3 (X = F)", "note": "The methods disagree on the spin of WF3⁺: the triplet is lower in PBE0-D3(BJ) and B2GP-PLYP-D3(BJ), by up to 0.09 eV. The relaxed WF3⁺ is taken as the singlet in every method. The spin–orbit shift, which is only rough for a transition metal's ions, is 0.30 eV for this value. Its own record has more doubts.", "ωB97M-V": 8.37, "PBE0-D3(BJ)": 8.52, "r²SCAN-D4": 8.28, "B2GP-PLYP-D3(BJ)": 8.43, "CCSD(T)": 8.51}, {"member": "WF2Cl (X = Cl)", "note": "The singlet of WF2Cl⁺ lies too close to its triplet to be sure of its spin.", "ωB97M-V": 8.41, "PBE0-D3(BJ)": 8.39, "r²SCAN-D4": 8.25, "B2GP-PLYP-D3(BJ)": 8.33, "CCSD(T)": 8.41}, {"member": "WF2(NH2) (X = NH2, amido)", "note": "The methods disagree on the spin of WF2(NH2): the quartet is lower in PBE0-D3(BJ) and r²SCAN-D4, by up to 0.15 eV. The relaxed WF2(NH2) is taken as the doublet in every method. The methods disagree on the spin of WF2(NH2)⁺: the singlet is lower in ωB97M-V, by up to 0.02 eV. The relaxed WF2(NH2)⁺ is taken as the triplet in every method.", "ωB97M-V": 7.85, "PBE0-D3(BJ)": 7.64, "r²SCAN-D4": 7.62, "B2GP-PLYP-D3(BJ)": 7.76, "CCSD(T)": 7.83}, {"member": "WF2(OH) (X = OH, hydroxo)", "note": "The methods disagree on the spin of WF2(OH)⁺: the triplet is lower in PBE0-D3(BJ), by up to 0.03 eV. The relaxed WF2(OH)⁺ is taken as the singlet in every method. The doublet of WF2(OH) lies too close to its quartet to be sure of its spin. Its own record has more doubts.", "ωB97M-V": 7.57, "PBE0-D3(BJ)": 7.74, "r²SCAN-D4": 7.54, "B2GP-PLYP-D3(BJ)": 7.62, "CCSD(T)": 7.71}], "agreement": {"margin": 0.05, "all methods": {"on_each_member's_sign": {"agree": 5, "disagree": 0}, "on_each_pair's_order": {"agree": 8, "disagree": 1, "too_close_to_tell": 1}}, "PBE0-D3(BJ) against ωB97M-V": {"on_each_member's_sign": {"agree": 5, "disagree": 0}, "on_each_pair's_order": {"agree": 8, "disagree": 1, "too_close_to_tell": 1}, "mean_difference": 0.022, "mean_absolute_difference_as_percent_of_the_mean_size": 1.4, "mean_absolute_difference_in_changes_between_members_as_percent_of_their_mean_size": 42.3}, "r²SCAN-D4 against ωB97M-V": {"on_each_member's_sign": {"agree": 5, "disagree": 0}, "on_each_pair's_order": {"agree": 9, "disagree": 0, "too_close_to_tell": 1}, "mean_difference": -0.12, "mean_absolute_difference_as_percent_of_the_mean_size": 1.5, "mean_absolute_difference_in_changes_between_members_as_percent_of_their_mean_size": 21.4}, "B2GP-PLYP-D3(BJ) against ωB97M-V": {"on_each_member's_sign": {"agree": 5, "disagree": 0}, "on_each_pair's_order": {"agree": 9, "disagree": 0, "too_close_to_tell": 1}, "mean_difference": -0.026, "mean_absolute_difference_as_percent_of_the_mean_size": 0.9, "mean_absolute_difference_in_changes_between_members_as_percent_of_their_mean_size": 19.5}, "CCSD(T) against ωB97M-V": {"on_each_member's_sign": {"agree": 5, "disagree": 0}, "on_each_pair's_order": {"agree": 9, "disagree": 0, "too_close_to_tell": 1}, "mean_difference": 0.048, "mean_absolute_difference_as_percent_of_the_mean_size": 0.8, "mean_absolute_difference_in_changes_between_members_as_percent_of_their_mean_size": 21.8}}}, {"quantity": "the adiabatic electron affinity, in eV", "methods_and_checks": ["Single points in PySCF, in a triple-zeta basis with diffuse functions (quadruple zeta for CCSD(T)), on ωB97X-D3(BJ) structures, with a shared spin–orbit shift and, unless the value is vertical, zero-point energy. A member may never have been made. Each ion has the lowest form that any start reached. Other isomers weren't searched for, and may lie lower. The check that follows covers only the members that are marked as within it. On 36 measured adiabatic electron affinities of transition metals' compounds (mostly oxides and carbonyls, with only two halides), ωB97M-V is off by a mean of 0.20 eV (9.8%), which passes the limit of 12% that was set beforehand, as do its trends."], "members": [{"member": "WHF2 (X = H)", "note": "The doublet of WHF2 lies too close to its quartet to be sure of its spin. The singlet of WHF2⁻ lies too close to its triplet to be sure of its spin.", "ωB97M-V": 1.19, "PBE0-D3(BJ)": 1.01, "r²SCAN-D4": 1.04, "B2GP-PLYP-D3(BJ)": 1.17, "CCSD(T)": 1.23}, {"member": "WF3 (X = F)", "note": "The doublet of WF3 lies too close to its quartet to be sure of its spin.", "ωB97M-V": 1.26, "PBE0-D3(BJ)": 1.09, "r²SCAN-D4": 1.11, "B2GP-PLYP-D3(BJ)": 1.25, "CCSD(T)": 1.31}, {"member": "WF2Cl (X = Cl)", "ωB97M-V": 1.35, "PBE0-D3(BJ)": 1.17, "r²SCAN-D4": 1.19, "B2GP-PLYP-D3(BJ)": 1.35, "CCSD(T)": 1.4}, {"member": "WF2(NH2) (X = NH2, amido)", "note": "The methods disagree on the spin of WF2(NH2): the quartet is lower in PBE0-D3(BJ) and r²SCAN-D4, by up to 0.15 eV. The relaxed WF2(NH2) is taken as the doublet in every method. In the reference determinant of B2GP-PLYP-D3(BJ), WF2(NH2)⁻ is a mixture of spins (⟨S²⟩ is 2.20, against 2.00 for a pure triplet), which makes B2GP-PLYP-D3(BJ) less sure.", "ωB97M-V": 0.7, "PBE0-D3(BJ)": 0.76, "r²SCAN-D4": 0.68, "B2GP-PLYP-D3(BJ)": 0.73, "CCSD(T)": 0.85}, {"member": "WF2(OH) (X = OH, hydroxo)", "note": "The doublet of WF2(OH) lies too close to its quartet to be sure of its spin.", "ωB97M-V": 1.09, "PBE0-D3(BJ)": 0.96, "r²SCAN-D4": 0.99, "B2GP-PLYP-D3(BJ)": 1.1, "CCSD(T)": 1.18}], "agreement": {"margin": 0.05, "all methods": {"on_each_member's_sign": {"agree": 5, "disagree": 0}, "on_each_pair's_order": {"agree": 9, "disagree": 0, "too_close_to_tell": 1}}, "PBE0-D3(BJ) against ωB97M-V": {"on_each_member's_sign": {"agree": 5, "disagree": 0}, "on_each_pair's_order": {"agree": 9, "disagree": 0, "too_close_to_tell": 1}, "mean_difference": -0.12, "mean_absolute_difference_as_percent_of_the_mean_size": 12.9, "mean_absolute_difference_in_changes_between_members_as_percent_of_their_mean_size": 36.1}, "r²SCAN-D4 against ωB97M-V": {"on_each_member's_sign": {"agree": 5, "disagree": 0}, "on_each_pair's_order": {"agree": 9, "disagree": 0, "too_close_to_tell": 1}, "mean_difference": -0.116, "mean_absolute_difference_as_percent_of_the_mean_size": 10.4, "mean_absolute_difference_in_changes_between_members_as_percent_of_their_mean_size": 22.4}, "B2GP-PLYP-D3(BJ) against ωB97M-V": {"on_each_member's_sign": {"agree": 5, "disagree": 0}, "on_each_pair's_order": {"agree": 10, "disagree": 0}, "mean_difference": 0.002, "mean_absolute_difference_as_percent_of_the_mean_size": 1.3, "mean_absolute_difference_in_changes_between_members_as_percent_of_their_mean_size": 8.2}, "CCSD(T) against ωB97M-V": {"on_each_member's_sign": {"agree": 5, "disagree": 0}, "on_each_pair's_order": {"agree": 9, "disagree": 0, "too_close_to_tell": 1}, "mean_difference": 0.076, "mean_absolute_difference_as_percent_of_the_mean_size": 6.8, "mean_absolute_difference_in_changes_between_members_as_percent_of_their_mean_size": 17.7}}}, {"quantity": "the peak of the total cross section for ionisation by electrons, in Å²", "methods_and_checks": ["The binary-encounter-Bethe (BEB) model, on PySCF's Hartree–Fock orbitals with its threshold moved to DFT's ionisation energy, or on G₀W₀'s levels from ωB97X-D3(BJ). Both have core potentials beyond Ne. On 1 measured peak cross section of a transition metal's compound, BEB on Hartree–Fock's levels is off by 0.30 Å² (2.0%), but that is too few to judge."], "members": [{"member": "WHF2 (X = H)", "note": "The doublet of WHF2 lies too close to its quartet to be sure of its spin.", "BEB on Hartree–Fock's levels": 6.82, "BEB on G₀W₀'s levels": 8.09}, {"member": "WF3 (X = F)", "note": "The doublet of WF3 lies too close to its quartet to be sure of its spin.", "BEB on Hartree–Fock's levels": 7.23, "BEB on G₀W₀'s levels": 8.54}, {"member": "WF2Cl (X = Cl)", "BEB on Hartree–Fock's levels": 9.03, "BEB on G₀W₀'s levels": 10.7}, {"member": "WF2(NH2) (X = NH2, amido)", "note": "The methods disagree on the spin of WF2(NH2): the quartet is lower in PBE0-D3(BJ) and r²SCAN-D4, by up to 0.15 eV. The relaxed WF2(NH2) is taken as the doublet in every method.", "BEB on Hartree–Fock's levels": 8.96, "BEB on G₀W₀'s levels": 10.8}, {"member": "WF2(OH) (X = OH, hydroxo)", "note": "The doublet of WF2(OH) lies too close to its quartet to be sure of its spin.", "BEB on Hartree–Fock's levels": 7.98, "BEB on G₀W₀'s levels": 9.65}], "agreement": {"BEB on G₀W₀'s levels against BEB on Hartree–Fock's levels": {"on_each_member's_sign": {"agree": 5, "disagree": 0}, "on_each_pair's_order": {"agree": 9, "disagree": 1}, "mean_difference": 1.55, "mean_absolute_difference_as_percent_of_the_mean_size": 19.4, "mean_absolute_difference_in_changes_between_members_as_percent_of_their_mean_size": 24.4}}}, {"quantity": "the mean static electronic polarisability, in Å³", "methods_and_checks": ["ωB97M-V without its VV10 term, in PySCF, with all electrons in x2c-TZVPPall and diffuse functions. The polarisability is the electronic part alone, from the dipole in small static fields. The check that follows covers only the members that are marked as within it. On 16 measured polarisabilities (of hydrides, halides, three metallocenes and OsO4), ωB97M-V is off by a mean of 0.31 Å³ (3.6%), which passes the limit of 6% that was set beforehand, as do its trends."], "members": [{"member": "WHF2 (X = H)", "note": "The doublet of WHF2 lies too close to its quartet to be sure of its spin.", "ωB97M-V": 6.37}, {"member": "WF3 (X = F)", "note": "The doublet of WF3 lies too close to its quartet to be sure of its spin.", "ωB97M-V": 5.88}, {"member": "WF2Cl (X = Cl)", "ωB97M-V": 7.91}, {"member": "WF2(NH2) (X = NH2, amido)", "note": "The methods disagree on the spin of WF2(NH2): the quartet is lower in PBE0-D3(BJ) and r²SCAN-D4, by up to 0.15 eV. The relaxed WF2(NH2) is taken as the doublet in every method.", "ωB97M-V": 8.4}, {"member": "WF2(OH) (X = OH, hydroxo)", "note": "The doublet of WF2(OH) lies too close to its quartet to be sure of its spin.", "ωB97M-V": 6.68}]}]}